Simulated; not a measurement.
{"formula": "Ca3AuSn2", "space_group": "P4/mmm", "property": "electric field gradients and quadrupole couplings", "method": {"name": "r²SCAN", "program": "dft", "known_error": "These runs use's own PAW data, which differ from the ground state's."}, "notes": ["The gradients are for atoms at rest. Vzz is the tensor's principal value of largest size. A coupling is the size of eQVzz/h, for the isotope's tabulated quadrupole moment Q (Stone, IAEA, INDC(NDS)-0833, 2021). A site's number counts its element's sites in the structure's order.", "Spin–orbit coupling is left out, which can move the gradients at and beside Au and Sn. In our tests it moved some heavy elements' by next to nothing, and Bi's in Bi₂Se₃ by over half."], "caution": "Some of these results are doubtful; see the notes after them.", "structure": {"cell": {"a": 3.567, "c": 12.473}, "sites": [["Ca", "1a", 0, 0, 0], ["Ca", "2g", 0, 0, 0.3535], ["Au", "1d", 0.5, 0.5, 0.5], ["Sn", "2h", 0.5, 0.5, 0.1781]], "relaxed_in": "r²SCAN", "starting_structure": "a calculated one from the Alexandria database"}, "values": {"sites": {"Ca1": {"Vzz_1e21_V_per_m2": -0.86, "asymmetry": 0.0, "isotope": "43Ca", "quadrupole_coupling_size_MHz": 0.846, "highest_NQR_line_MHz": 0.181}, "Ca2": {"Vzz_1e21_V_per_m2": -0.59, "asymmetry": 0.0, "isotope": "43Ca", "quadrupole_coupling_size_MHz": 0.578, "highest_NQR_line_MHz": 0.124}, "Au": {"Vzz_1e21_V_per_m2": 11.4, "asymmetry": 0.0, "Vzz_axis": "along c", "isotope": "197Au", "quadrupole_coupling_size_MHz": 150, "highest_NQR_line_MHz": 75.1}, "Sn": {"Vzz_1e21_V_per_m2": -22.9, "asymmetry": 0.0}}}, "ground_state": {"method": "r²SCAN", "program": "dft", "energy_above_hull_meV_per_atom": 47, "magnetic_order": "none"}, "notes_on_the_results": {"notes": ["By Löwdin's projections in the DFT code, Au's d orbitals hold 9.70 electrons, and dxy + dx²−y² − (dxz + dyz)/2 − dz² is −0.01, with z along the axis of Vzz. These counts move charge from anions to cations, so they compare only between sites with like neighbours, and to about 0.03 electron. A positive imbalance makes Vzz more positive, but uneven p orbitals, which aren't counted, often outweigh it.", "The gradient at Au is less sure than the known error says. Those of linear gold(I) were 11 to 38% too small, and those of square-planar gold(III) up to 1.9 mm/s off, most of all where the measured one is near zero.", "At Ca1, Ca2 and Sn, a coarser mesh of k-points may change the gradient by up to a quarter, or by 0.04 × 10²¹ V/m² where it is small."]}, "run_times": {"this_property": ["r²SCAN single point with electric field gradients (6 atoms, 2,560 k-points): 73 s on 4 vCPUs (Intel Xeon).", "r²SCAN single point with electric field gradients on a coarser k-mesh as a check (6 atoms, 1,176 k-points): 34 s on 4 vCPUs (Intel Xeon).", "r²SCAN single point (6 atoms, 588 k-points): 16 s on 4 vCPUs (AMD EPYC).", "Together these used 8.2 vCPU-minutes."]}}